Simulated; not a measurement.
{"formula": "CsK4CuAs2", "space_group": "P6_3/mmc", "property": "band gap under pressure", "method": {"name": "r²SCAN+rVV10, from cells of slightly less and more volume with the shape and atoms relaxed, at 0 K", "program": "dft", "known_error": "In our tests of r²SCAN on nine mostly stiff crystals without moments, the gap's dE/d ln V was on average 1.0 eV from the measured one and its dE/dP 7 meV per GPa, though a soft crystal's error per GPa can be many times that."}, "caution": "The crystal's structure or ground state is in some doubt; see the notes after the results.", "values": {"gap_slope_with_pressure_meV_per_GPa": 128, "gap_slope_with_log_volume_eV": -2.39, "least_direct_gap_slope_with_log_volume_eV": -2.81, "hydrostatic_bulk_modulus_GPa": 18.6}, "structure": {"cell": {"a": 5.792, "c": 18.66}, "sites": [["Cs", "2c", "1/3", "2/3", 0.25], ["K", "4e", 0, 0, 0.1431], ["K", "4f", "1/3", "2/3", 0.0489], ["Cu", "2d", "1/3", "2/3", 0.75], ["As", "4f", "1/3", "2/3", 0.6257]], "relaxed_in": "r²SCAN+rVV10", "starting_structure": "a calculated one, made by putting other elements into a structure from the Materials Project or the Crystallography Open Database and relaxing it with the learned potential PET-OMat"}, "ground_state": {"method": "r²SCAN+rVV10", "program": "dft", "energy_above_hull_meV_per_atom": 5, "band_gap_eV": 0.69, "magnetic_order": "none"}, "notes_on_the_results": {"notes": ["With 2% less and more volume (steps of 0.02 in ln V), and the shape and atoms relaxed, the pressure changes by +0.39 and −0.36 GPa, which is a bulk modulus of 18.6 GPa. Each 1% of volume changes a by 0.35% and c by 0.30%.", "The r²SCAN+rVV10 gap changes by +48 meV when squeezed and by −48 meV when stretched, so dE/d ln V is −2.39 eV and dE/dP is 128.3 meV per GPa.", "The least direct gap changes by +56 meV when squeezed and by −56 meV when stretched, so its dE/d ln V is −2.81 eV and its dE/dP is 151.1 meV per GPa.", "The remaining notes are on the crystal's structure and ground state.", "At its size, the gap in r²SCAN+rVV10 is typically 20 to 40% too narrow, by our tests, and can be under half the real one."]}, "run_times": {"this_property": ["r²SCAN+rVV10 relaxation in a fixed cell, 5 runs (16 atoms, 98 k-points): from 11 s (2 steps) to 25 s (5 steps) on 16 vCPUs (Intel Xeon), summing to 94 s.", "r²SCAN+rVV10 single point with band energies, 3 runs (16 atoms, bands at 21 k-points): from 8 s to 16 s (both of those: 54 k-points) on 16 vCPUs (Intel Xeon), summing to 36 s.", "Together these used 35 vCPU-minutes."]}}